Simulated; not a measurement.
{"formula": "B2AsP", "space_group": "P-4m2", "property": "point defect", "of": {"defect": "P vacancy"}, "method": {"name": "HSE06 supercell at one k-point, with the atoms held where r²SCAN left them after a search in PBEsol, and corrected for its size", "program": "VASP 6.6.1, with our DFT code for the band gap and the permittivities, and pydefect 0.10.1 for the correction", "known_error": "Seven anion vacancies' levels were 0.5 eV from measured ones on average."}, "notes": ["Charges from +3 to −3 were calculated, in a supercell of 68 atoms whose images lie 9.9 Å apart. There, at one mean-value k-point, away from Γ, VASP relaxed 20 defect structures with PBEsol, and then, with r²SCAN, the best at each charge that the defect held. A relaxation stops, often at its first step in the second functional, once it is predicted to gain under 4 meV more in the first or 8 meV in the second, and that gain is counted. One that runs out of steps may have up to 50 meV left. The size correction (after Kumagai and Oba) uses a static permittivity of 9.1 to 9.2 by axis.", "The remaining notes are on the crystal's structure and ground state.", "The gap in r²SCAN is typically 20 to 30% too narrow, by our tests."], "caution": "Some of these results are doubtful; see the notes after them.", "structure": {"cell": {"a": 3.293, "c": 4.661}, "sites": [["B", "2g", 0, 0.5, 0.2624], ["As", "1a", 0, 0, 0], ["P", "1c", 0.5, 0.5, 0.5]], "relaxed_in": "r²SCAN", "starting_structure": "a calculated one from the Alexandria database"}, "values": {"host_band_gap_eV": 1.8, "stable_charges": [0, -1, -2], "transition_levels": [{"charges": "0/-1", "above_valence_band_eV": 0.61, "below_conduction_band_eV": 1.19}, {"charges": "-1/-2", "above_valence_band_eV": 1.17, "below_conduction_band_eV": 0.64}]}, "ground_state": {"method": "r²SCAN", "program": "our DFT code", "energy_above_hull_meV_per_atom": 29, "magnetic_order": "none"}, "notes_on_the_results": {"notes": ["VASP then ran HSE06 on five of the defect's structures and on the perfect cell, with the atoms held. Those are the states that were stable in r²SCAN or might become so, and the hybrid hasn't tested any other charge. The valence-band top is the perfect cell's highest level, moved by r²SCAN's step from its k-point to the true top, and the gap of 1.8 eV is HSE06's by our DFT code.", "As the Fermi level rises through the gap, the defect's charge goes from 0 to −1, then −2. (0/−1) lies 0.61 eV above the valence-band top and 1.19 eV below the conduction-band bottom. (−1/−2) lies 1.17 eV above the valence-band top and 0.64 eV below the conduction-band bottom. No positive state was found to be stable in the gap (though the crossing (+1/0) lies only 0.23 eV inside the valence band).", "Counting from the valence-band top, the study from r²SCAN's energies, in the same gap, has (0/−1) at 0.70 eV; (−1/−2) at 1.23 eV. Not all of that study's levels are settled.", "At a charge of 0, with one unpaired electron and 47% of the atoms' spin on one P, one B atom nearby moves 2.4 Å, into the empty site, and then has 3 B at 1.75 Å. At a charge of −1, one B atom nearby moves 2.4 Å, into the empty site, and then has 3 B at 1.75 Å. At a charge of −2, with one unpaired electron and 59% of the atoms' spin on two As, one B atom nearby moves 2.4 Å, into the empty site, and then has 3 B at 1.75 Å.", "Not every starting structure settled in the search for a distortion that traps a hole at a charge of −1, so a lower state at a charge of 0 may have been missed.", "At a charge of 0, −1 and −2 it has in effect become B on P's site beside a vacancy of B. No barrier to that change was calculated, so a plain vacancy may persist, with other levels. Only the nearest neighbours are listed, so longer bonds may be left out."]}, "run_times": {"this_property": ["Our DFT code, r²SCAN single point (4 atoms, 245 k-points): 5 s on 4 vCPUs (Intel Xeon).", "Our DFT code, HSE06 single point with band energies (4 atoms, 256 k-points, bands at 3 k-points): 16 s on 16 vCPUs (Intel Xeon).", "Our DFT code, r²SCAN single point with band energies (4 atoms, 567 k-points, bands at 4 k-points): 7 s on 4 vCPUs (Intel Xeon).", "Our DFT code, r²SCAN DFPT Γ-point phonons, permittivity and Born charges with their ground state (4 atoms, 490 k-points, 1,690-point k-mesh for the density and further k-points of its own for the field's response): 53 s on 4 vCPUs (AMD EPYC).", "pydefect, finite-size charge corrections, 26 runs: 2 to 4 s each on 4 vCPUs, summing to 66 s.", "Its runs, timed or not, include those on the perfect crystal, and the semilocal search for the defect's structures."]}}